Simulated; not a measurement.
{"step": "SiH3SiH2SiH2* → SiH3SiH2* + SiH2*", "face": "IrSi(011)", "about": "Part of a network of reactions for the thermal atomic layer deposition of IrSi on itself. The slab was cut from the crystal at rev-vdW-DF2's lattice (a = 5.556, b = 3.295, c = 6.265 Å), and is 7.4 Å thick, with its lowest 50% of atoms held and Si outermost. In rev-vdW-DF2 it had the lowest surface energy, by only 1 to 3%, of 38 endings of 9 low-index faces that aren't polar, each in its smallest cell, at chemical potentials midway between those of the film's equilibria with its two neighbouring solids. In rev-vdW-DF2's tests of this slab with Cl, CO and an adatom, a finer k-mesh than the energies' moved an energy of adsorption by up to 0.03 eV (1.6%), and more held layers by 0.07 eV (4.1%), where the percentages are of those energies' mean size.", "method": "Plane-wave PAW DFT in our DFT code. rev-vdW-DF2 made the structures and vibrations, from starts that learned potentials proposed, and r²SCAN+rVV10, optB88-vdW and RPBE are single points on those structures. optB88-vdW is close kin to rev-vdW-DF2, so their agreement shows little, and RPBE has no dispersion, so it binds large fragments too weakly. A star marks what is adsorbed. Each fragment is alone in its cell on a clean face, where a film that grows is crowded and rough. Energies are electronic, with no zero-point energy unless they say so. The slab is Ir48Si48, with its lowest 48 atoms held, in a cell of 1.57 nm² by 25 Å, with a dipole correction. Its k-mesh is 2×2 shifted for structures and 2×2 shifted for energies, which are extrapolated from a Gaussian smearing of 0.2 eV. Each energy had a search for lower electronic states. rev-vdW-DF2's also tested for a magnet, and the other methods have spin only where it found one. Wavenumbers are with the slab held still, so by the reduced mass the stretch of a bond to one of its atoms is too low, by up to about half where that atom is much the lighter. Reactants and products are each at their lowest found, and apart, from runs that aren't among those timed here. Atoms count as bonded within 1.22 times the sum of their covalent radii plus 0.1 Å, and hollows of different stacking aren't told apart.", "search": "The learned potential PET-MAD began 36 scans and 80 guesses with the bonds half made, and refined the lowest, which it also tried at 24 other places. Another learned potential climbed from 31 copies of the lowest tops. DFT tried 3 of the lowest paths, and a lower one may exist. Moves between sites and conformers are taken to be faster than the step. One calculator jumped between all these structures, which is the likely cause of any warning on its trajectory's energy.", "known_errors": ["Against 15 barriers of small molecules on Ru, Rh, Ir and NiAl, derived from measurements (three are those of functionals that match molecular beams, one of them RPBE), the mean absolute error was 0.41 eV (46% of the mean size) in rev-vdW-DF2, 0.50 (55%) in r²SCAN+rVV10, 0.35 (39%) in optB88-vdW and 0.16 (18%) in RPBE. On average rev-vdW-DF2 put the 7 from the gas 0.56 eV (77%) too low, the 5 splittings on the surface 0.29 eV (31%) too low and the 3 recombinations 0.28 eV (22%) too high. In rev-vdW-DF2, 29 differences between them of over 0.2 eV (0.87 on average) were 58% off, and 86% had the right sign. So rev-vdW-DF2 missed our pass mark (0.2 eV and 25%, with differences under 50% off and 85% right in sign). RPBE met it. Trends between faces are barely tested. No measured case had a halogen, a precursor or a large ligand, or was on Mo or a silicide.", "A random 162 steps were searched again on PET-MAD alone, about three times as hard and from another seed. In rev-vdW-DF2 its top was over 0.1 eV lower (about 14% of a typical barrier) in 24, and that much higher in 11. Only 10 of the lower ones were converged saddles that lead to the products, and those were at most 0.5 eV lower.", "As a test of the program alone, VASP made r²SCAN+rVV10 single points on the same structures for 1099 steps of smaller fragments without spin. Its barriers differed from our DFT code's by a mean 0.004 eV (0.6% of their mean size), and by at most 0.03."], "outcome": "The top is a saddle that was converged on DFT's forces, with a negative curvature along its mode. DFT relaxations from its two sides gave the structures before and after it. Those could stop at 0.05 eV/Å, so either may be a shelf and no true minimum.", "top_above_the_reactants_eV": {"rev-vdW-DF2": 0.74, "r²SCAN+rVV10": 0.87, "optB88-vdW": 0.65, "RPBE": 0.68, "range": "0.22 eV, 30% of their mean size (0.22 eV without RPBE)"}, "rates": {"about": "By transition-state theory, at kT/h over the highest in free energy of the top and the two sides, with no tunnelling, diffusion or count of equivalent paths. Where two fragments meet, a constant is per site, and is to be multiplied by both coverages. The adsorbate's atoms vibrate harmonically on a rigid slab, with imaginary modes and those under 50 cm⁻¹ raised to that, which understates the entropy of what is loosely bound.", "°C": [200, 300, 400], "forward": {"rev-vdW-DF2_zero_point_change_to_the_top_eV": -0.02, "rev-vdW-DF2_prefactor_over_the_top_at_300_°C_per_s": "1.9e+13", "log10_rate_constant_per_s": {"rev-vdW-DF2": [5.5, 6.9, 7.9], "r²SCAN+rVV10": [4.1, 5.8, 6.9], "optB88-vdW": [6.5, 7.7, 8.6], "RPBE": [6.1, 7.4, 8.4], "range": [2.4, 1.9, 1.7], "range_without_RPBE": [2.4, 1.9, 1.7]}}, "backward": {"rev-vdW-DF2_zero_point_change_to_the_top_eV": -0.04, "rev-vdW-DF2_prefactor_over_the_top_at_300_°C_per_s": "7.3e+13", "log10_rate_constant_per_s": {"rev-vdW-DF2": [-6.2, -2.6, -0.1], "r²SCAN+rVV10": [-10.0, -5.8, -2.8], "optB88-vdW": [-3.9, -0.7, 1.5], "RPBE": [-4.5, -1.2, 1.1], "range": [6.1, 5.1, 4.3], "range_without_RPBE": [6.1, 5.1, 4.3]}}}, "in_rev-vdW-DF2": {"apart": {"SiH3SiH2SiH2*": "Si to 2 Ir; Si to 1 Ir and 1 Si; H to 1 Si", "SiH2*": "Si to 2 Ir", "SiH3SiH2*": "Si to 2 Ir; Si to 1 Ir and 1 Si; H to 1 Si"}, "along_the_path": {"before": {"eV_against_the_top_on_the_structures_mesh": -0.73, "parting_Si1–Si4_Å": 2.74, "bonded": "Si to 2 Ir; Si to 1 Ir and 1 Si; H to 1 Si"}, "top": {"eV_against_the_top_on_the_structures_mesh": 0.0, "parting_Si1–Si4_Å": 3.3, "bonded": "Si to 2 Ir; Si to 1 Si"}, "after": {"eV_against_the_top_on_the_structures_mesh": -0.65, "parting_Si1–Si4_Å": 4.24, "bonded": "Si to 2 Ir; Si to 1 Si"}}, "at_the_top": {"bonds_to_the_slab_Å": {"Si1–Ir(s)": [2.33, 2.4], "Si4–Si(s)": [2.45]}, "own_bonds_Å": {"Si1–H2": 1.5, "Si1–H3": 1.5, "Si4–H5": 1.5, "Si4–H6": 1.52, "Si4–Si7": 2.35, "Si7–H8": 1.5, "Si7–H9": 1.5, "Si7–H10": 1.5}, "bader_charge_e": 0.82, "bader_charges_e": {"Si1": 2.07, "Si4": 1.21, "Si7": 2.0}, "work_function_eV": {"clean": 4.95, "with_it": 4.8}, "d_band_centre_of_the_bonded_atoms_when_clean_eV": -2.11, "largest_move_of_a_slab_atom_Å": 0.34, "wavenumbers_cm-1": "140i 45 54 102 106 192 214 250 289 370 405 428 481 509 546 584 636 672 833 889 896 901 939 2016 2081 2104 2111 2119 2122 2134"}}, "run_times": ["a search for a fragment's poses with the learned potential PET-MAD (106 atoms): 821 s on 16 vCPUs (Intel Xeon).", "a search for a step's saddles with the learned potential PET-MAD (106 atoms): 4,089 s on 16 vCPUs (AMD EPYC).", "rev-vdW-DF2 search for a saddle and its ends in our DFT code, with the learned potential PET-MAD choosing the steps, 3 runs (106 atoms): 501 to 8,001 s each on 16 vCPUs (AMD EPYC, Intel Xeon).", "rev-vdW-DF2 relaxation of a slab in our DFT code (96 atoms): 55 s on 16 vCPUs (AMD EPYC).", "rev-vdW-DF2 single point on a slab in our DFT code, with a search for lower electronic states, 3 runs (96 to 106 atoms): 29 to 538 s each on 16 vCPUs (AMD EPYC, Intel Xeon).", "r²SCAN+rVV10 single point on a slab in our DFT code, with a search for lower electronic states, 2 runs (96 to 106 atoms): 116 to 675 s each on 16 vCPUs (AMD EPYC, Intel Xeon).", "optB88-vdW single point on a slab in our DFT code, with a search for lower electronic states, 2 runs (96 to 106 atoms): 31 to 35 s each on 16 vCPUs (AMD EPYC).", "RPBE single point on a slab in our DFT code, with a search for lower electronic states, 2 runs (96 to 106 atoms): 21 to 33 s each on 16 vCPUs (AMD EPYC, Intel Xeon).", "searches for saddles and their ends with a learned potential, and not DFT (106 atoms): 25 s on one shared H100.", "rev-vdW-DF2 relaxation of a held top in our DFT code, with the learned potential PET-MAD choosing the steps, 2 runs (106 atoms): 127 to 322 s each on 16 vCPUs (AMD EPYC).", "rev-vdW-DF2 force constants of an adsorbate by finite differences in our DFT code, 2 runs (106 atoms): 484 to 1,543 s each on 16 vCPUs (AMD EPYC, Intel Xeon)."]}